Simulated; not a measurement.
{"step": "a step that breaks Ga136–H293, Ga142–F294, Si229–F294 and N291–H295 and forms Ga136–F294 and H293–H295, which the search gave in place of Ga–H + HF → Ga–F + H₂", "site": "a dangling bond on Ga, backed by three N", "place": "0.6 Å into the GaN from interface 1, the Ga face, (0001), of GaN under Si₃N₄", "stack": "Si₃N₄ on the polar faces of GaN", "model": "The clean cell has 292 atoms and is 11.5 × 11.5 Å in the plane. It repeats 12 Å of GaN and 11 Å of amorphous Si₃N₄, with no vacuum. In the plane the GaN has r²SCAN's lattice constant (a = 3.184 Å). The film is one small network of about 3.0 g/cm³, which stands in for the glass. 10% of its atoms are H, which its band edges and permittivity leave out. Interface 1 has 13 Ga–N bonds to the film. Interface 2 has seven N–Si bonds to the film, with three threefold N atoms left unbonded to it. Both faces' bonding was chosen by counting electrons, to fill every bond and to offset the crystal's polarisation. In r²SCAN the highest filled level, which lies mostly on N in the film, is 0.4 eV over the channel's valence edge. The cell has one twofold N atom, five fourfold N atoms and one fivefold Si atom. The cell is one of 48 networks that were annealed by switching bonds under a model of springs, with 21 H atoms on chosen sorts of site. The learned potential PET-MAD relaxed the lowest, and r²SCAN chose among eight for a low energy, a clean gap, a small field in the channel and a usual density. The cell was aged until 47 anneals and pushes with PET-MAD proposed nothing that r²SCAN put 0.01 eV lower. r²SCAN then relaxed its atoms and its period. A real interface has many local structures, and this is only one.", "method": "Plane-wave PAW DFT in our DFT code, with waves that fade out about a cutoff of 510 eV and end at 561, the one k-point (¼, ¼, ¼) and 0.01 eV of Gaussian smearing. A model of springs sketched routes for this step, with its possible partners and the sides from which they meet. PET-MAD and another learned potential followed those, and proposed 3 routes. The meta-GGA r²SCAN took a single point at each one's top, and relaxed the ends of each, with all atoms free in a fixed lattice. It ran a climbing-image nudged elastic band of five inner images on 1 of them. The screened hybrid HSE06 then relaxed that route's ends and band again. The values in the double range-separated hybrid HISS are single points on HSE06's structures. The values in r²SCAN+rVV10 and the GGA RPBE are single points on r²SCAN's structures. The periodic images of each stage's fitted dipole are removed by this study's own model of layered dielectrics. Every functional's start, top and end were solved with a search for lower electronic states. This is one step at one site of one model, and another mechanism can be lower. The energies have no vibrations, tunnelling or temperature.", "known_errors": "Against 10 measured activation energies of H₂'s reaction with dangling bonds and of the H's loss, with zero-point terms, HSE06 was 0.35 eV off on average (16% of their size). That missed our marks, but beat predicting no change between like cases. The others' mean misses were: HISS 0.36 eV (17%), r²SCAN 0.39 eV (18%). At the Si and Ge of a channel, its barriers counted from H₂ in the gas were on average 0.33 eV too low (21%), and its energies to free an H atom 0.48 eV too high (18%). Some of the measured barriers count from H₂ dissolved in the oxide, which could move that first error by 0.1 eV (6%) either way. Those are all in Si, SiGe, SiC or SiO₂, and no other material's, passivant's or step's energy was checked. In 162 cases drawn at random, a wider search from another seed found a top over 0.1 eV lower in r²SCAN for 11, by up to 1.05 eV (65% of its barrier). In 124 cases, VASP's r²SCAN barrier on the same structures differed by 0.01 eV on average (0.9%). A site alone was relaxed once from the clean stack's structure, with no search for lower forms. ", "notes": ["The path was begun for the named step, so a more direct one between these ends can be much lower.", "In HSE06 the step between the relaxed ends differs from its name, as Si229–F294 also breaks, N291–H295 also breaks and F294–H295 is parted at both ends.", "In r²SCAN the step between the relaxed ends differs from its name, as N291–H295 also breaks and F294–H295 is parted at both ends.", "The two paths differ in whether Si229–F294 changes, so some of the functionals' spread may come from that."], "conventions": "The reaction energy is the end's less the start's. Each is this route's own local minimum, with the reactants or the products side by side, and their lowest form can lie well under it. Atoms keep their numbers in the clean stack, but for added ones and the site's own H, which follow those, and z runs across the layers. Each near atom is given in one periodic image, so a bond may cross the cell's edge. An IAO charge is an atom's charge in our DFT code's intrinsic atomic orbitals.", "bonds_in_HSE06": {"broken": ["Ga136–H293", "Ga142–F294", "Si229–F294", "N291–H295"], "formed": ["Ga136–F294", "H293–H295"]}, "barrier_eV": {"HSE06": 1.56, "HISS": 1.62, "r²SCAN": 1.53, "r²SCAN+rVV10": 1.53, "RPBE": 1.45}, "reverse_barrier_eV": {"HSE06": 1.0, "HISS": 1.03, "r²SCAN": 1.08, "r²SCAN+rVV10": 1.07, "RPBE": 1.1}, "reaction_energy_eV": {"HSE06": 0.56, "HISS": 0.59, "r²SCAN": 0.46, "r²SCAN+rVV10": 0.46, "RPBE": 0.35}, "eV over the neutral passivated site alone and HF in the gas": {"start": {"HSE06": -0.57, "HISS": -0.66, "r²SCAN": -0.8, "r²SCAN+rVV10": -1.0, "RPBE": 0.07}, "top": {"HSE06": 0.99, "HISS": 0.96, "r²SCAN": 0.74, "r²SCAN+rVV10": 0.53, "RPBE": 1.52}, "end": {"HSE06": -0.01, "HISS": -0.07, "r²SCAN": -0.34, "r²SCAN+rVV10": -0.54, "RPBE": 0.42}}, "eV over the neutral passivated site alone and H₂ in the gas": {"start": {"HSE06": 0.29, "HISS": 0.27, "r²SCAN": 0.3, "r²SCAN+rVV10": 0.17, "RPBE": 0.77}, "top": {"HSE06": 1.85, "HISS": 1.9, "r²SCAN": 1.83, "r²SCAN+rVV10": 1.7, "RPBE": 2.23}, "end": {"HSE06": 0.85, "HISS": 0.86, "r²SCAN": 0.76, "r²SCAN+rVV10": 0.63, "RPBE": 1.12}}, "reaction_energy_between_the_separated_parts_eV": {"HSE06": -0.86, "HISS": -0.93, "r²SCAN": -1.1, "r²SCAN+rVV10": -1.17, "RPBE": -0.7}, "agreement_of_the_functionals": {"spread_of_the_barrier": "0.17 eV, or 11% of HSE06's barrier", "all_give_the_reaction_energy_one_sign": true}, "paths": {"HSE06": {"distance_along_it_angstrom": [0.0, 0.85, 1.82, 2.75, 3.63, 4.63, 5.73], "uncorrected_energy_eV": [0.0, 0.31, 1.56, 1.18, 0.99, 0.71, 0.56], "lengths_angstrom": {"Ga136–H293": [1.55, 1.56, 1.57, 1.81, 1.93, 2.15, 2.6], "Ga136–F294": [2.71, 2.47, 2.5, 2.64, 2.38, 1.95, 1.84], "Ga142–F294": [2.19, 2.08, 2.34, 2.09, 2.13, 2.51, 3.21], "Si229–F294": [1.78, 2.41, 2.46, 2.51, 2.64, 2.79, 3.1], "N291–H295": [1.02, 1.03, 1.79, 2.4, 2.18, 1.97, 2.1], "H293–H295": [1.71, 1.71, 1.57, 0.79, 0.76, 0.76, 0.75], "F294–H295": [2.37, 2.02, 0.99, 1.52, 1.91, 2.14, 2.04]}}, "r²SCAN": {"distance_along_it_angstrom": [0.0, 0.71, 1.54, 2.37, 3.28, 4.38, 5.3], "uncorrected_energy_eV": [0.0, 0.44, 1.52, 1.12, 0.89, 0.56, 0.45], "lengths_angstrom": {"Ga136–H293": [1.55, 1.55, 1.56, 1.79, 1.92, 2.17, 2.56], "Ga136–F294": [2.54, 2.44, 2.5, 2.65, 2.38, 1.94, 1.84], "Ga142–F294": [2.04, 2.11, 2.32, 2.1, 2.14, 2.57, 3.18], "N291–H295": [1.03, 1.05, 1.8, 2.38, 2.17, 2.02, 2.08], "H293–H295": [1.64, 1.78, 1.54, 0.81, 0.76, 0.75, 0.75], "F294–H295": [2.51, 1.81, 1.0, 1.46, 1.9, 2.11, 2.06]}}}, "hydrogen's_vibrations_in_r²SCAN": {"moving_atoms_with_all_others_held": ["H293", "H295"], "harmonic_modes_per_cm": {"start": [448, 876, 1031, 1041, 2068, 3173], "top": ["65i", 496, 996, 1066, 1998, 2408], "end": [427, 556, 650, 704, 777, 4244]}, "zero_point_energy_to_add_eV": {"barrier": {"H": -0.104, "D": -0.073}, "reverse_barrier": {"H": -0.024, "D": -0.017}, "reaction_energy": {"H": -0.079, "D": -0.056}}}, "rates": {"about": "Estimates as (kT/h) exp(−barrier/kT), with any zero-point term above, and with no entropy or tunnelling. They are for atoms that already lie as at that end, so the supply of a reactant isn't in them. A barrier under 0.15 eV has none, nor has a path with no top between its ends, or an end that is held or that lies over a dip. The isotope ratio is from the harmonic partition functions of the modes above. An error of 0.1 eV is a factor of 18 at 125 °C, and of 6 at 400 °C.", "forward at 125 °C": {"log10_per_second": {"HSE06": -5.5, "HISS": -6.3, "r²SCAN": -5.1, "r²SCAN+rVV10": -5.1, "RPBE": -4.1}, "spread_in_decades": 2.2, "rate_over_that_with_D_for_every_moving_H": 2.6}, "forward at 400 °C": {"log10_per_second": {"HSE06": 2.2, "HISS": 1.8, "r²SCAN": 2.5, "r²SCAN+rVV10": 2.5, "RPBE": 3.1}, "spread_in_decades": 1.3, "rate_over_that_with_D_for_every_moving_H": 1.9}, "reverse at 125 °C": {"log10_per_second": {"HSE06": 0.6, "HISS": 0.2, "r²SCAN": -0.4, "r²SCAN+rVV10": -0.3, "RPBE": -0.7}, "spread_in_decades": 1.3, "rate_over_that_with_D_for_every_moving_H": 1.7}, "reverse at 400 °C": {"log10_per_second": {"HSE06": 5.8, "HISS": 5.6, "r²SCAN": 5.2, "r²SCAN+rVV10": 5.3, "RPBE": 5.1}, "spread_in_decades": 0.7, "rate_over_that_with_D_for_every_moving_H": 1.7}}, "electrons_in_HSE06": {"gap of GaN, eV": 3.21, "start": {"iao_charges": {"H293": -0.22, "F294": -0.53, "H295": 0.3, "Ga136": 0.72}}, "top": {"iao_charges": {"H293": -0.23, "F294": -0.41, "H295": 0.43, "Ga136": 0.72}}, "end": {"iao_charges": {"H293": -0.03, "F294": -0.56, "H295": 0.07, "Ga136": 0.96}}}, "ends_in_HSE06": {"start": [{"atom": "H293", "bonds_angstrom": {"Ga136": 1.55}}, {"atom": "F294", "bonds_angstrom": {"Si229": 1.78, "Ga142": 2.189}, "bond_angles_degrees": [98.2]}, {"atom": "H295", "bonds_angstrom": {"N291": 1.017}}, {"atom": "Ga136", "bonds_angstrom": {"H293": 1.55, "N121": 1.953, "N129": 1.956, "N122": 1.968}, "bond_angles_degrees": [99.9, 109.4, 110.4, 110.5, 113.0, 113.2]}], "end": [{"atom": "H293", "bonds_angstrom": {"H295": 0.748}}, {"atom": "F294", "bonds_angstrom": {"Ga136": 1.837}}, {"atom": "H295", "bonds_angstrom": {"H293": 0.748}}, {"atom": "Ga136", "bonds_angstrom": {"F294": 1.837, "N129": 1.932, "N121": 1.937, "N122": 1.946}, "bond_angles_degrees": [90.4, 100.3, 112.1, 113.0, 116.7, 122.6]}]}, "near_atoms_in_HSE06_angstrom": {"start": {"H295": [0.74, 0.73, 0.77], "F294": [-0.47, -0.97, -0.35], "H293": [-0.16, 1.29, -0.57], "N291": [0.79, 0.12, 1.59], "H186": [-0.32, 2.14, 0.51], "Si229": [0.42, -1.55, 1.08], "Ga136": [-0.25, 1.08, -2.11], "Si194": [-0.92, 0.06, 2.51], "N242": [-1.11, -1.56, 1.93], "N240": [1.4, -2.41, 0.08], "H156": [-2.44, -1.19, 0.6], "Ga142": [0.69, -2.04, -1.87], "N121": [1.07, -0.25, -2.66], "N185": [-0.14, 2.74, 1.32], "N280": [-2.1, 1.15, 2.06], "H160": [3.06, 0.42, -0.44], "N155": [-3.16, -0.68, 0.07], "Si203": [2.36, 0.39, 2.45], "Ga150": [-2.52, -1.17, -2.02], "N129": [-2.03, 0.56, -2.72], "Ga137": [2.84, 0.27, -2.05], "Si193": [1.5, 3.21, 1.41], "N281": [2.64, 1.97, 1.98], "H152": [-0.66, 3.87, 0.13], "N122": [0.19, 2.89, -2.72], "N261": [2.27, 3.55, -0.07], "Ga138": [1.95, 3.37, -1.97], "N124": [3.25, 2.07, -2.72]}, "top, those over 0.1 Å from the start": {"H295": [0.0, 0.0, 0.0], "F294": [-0.57, -0.67, -0.46], "H293": [0.1, 1.42, -0.65], "H186": [-0.22, 2.03, 0.58], "Si229": [0.66, -1.65, 1.43], "Si194": [-0.8, 0.06, 2.46], "Si203": [2.33, 0.46, 2.38]}, "end, those over 0.1 Å from the start": {"H295": [1.24, 0.96, -0.19], "F294": [-0.72, 0.46, -0.49], "H293": [1.59, 1.54, -0.49], "N291": [0.86, 0.09, 1.69], "H186": [-0.24, 1.92, 0.62], "Si229": [0.67, -1.58, 1.39], "Ga136": [-0.3, 1.0, -2.19], "Si194": [-0.78, 0.1, 2.41], "N242": [-1.03, -1.53, 1.82], "H160": [3.39, 0.43, -0.44], "N122": [0.18, 2.84, -2.63]}}, "run_times": ["r²SCAN relaxation in our DFT code (292 atoms): 60 s on 16 vCPUs (AMD EPYC).", "r²SCAN single point with a search for lower states in our DFT code, 2 runs (292 atoms): 124 to 217 s each on 16 vCPUs (AMD EPYC).", "sketches of the reaction's routes from a model of springs: 4 s on 2 vCPUs (AMD EPYC).", "searches for saddles and their ends with a learned potential, and not DFT (294 atoms): 47 s on one shared H100.", "r²SCAN single point in our DFT code, 3 runs (294 atoms): 50 to 109 s each on 16 vCPUs (AMD EPYC, Intel Xeon, Intel Xeon 6975P-C).", "r²SCAN relaxation of a reaction's end in our DFT code, 5 runs (292 to 294 atoms): 129 to 342 s each on 16 vCPUs (AMD EPYC 9755, Intel Xeon).", "search of the reaction's routes with the learned potential PET-MAD (294 atoms): 1,260 s on 16 vCPUs (AMD EPYC).", "r²SCAN relaxation of a reaction's end in our DFT code, 2 runs (294 atoms): 14 s each on one H100.", "r²SCAN elastic band in our DFT code (294 atoms): 71 s on one H100.", "r²SCAN single point with a search for lower states in our DFT code, 3 runs (294 atoms): 12 to 13 s each on one H100.", "HSE06 relaxation in our DFT code (292 atoms): 520 s on 16 vCPUs (AMD EPYC).", "HSE06 single point with a search for lower states in our DFT code (292 atoms): 599 s on 32 vCPUs (AMD EPYC).", "HSE06 relaxation of a reaction's end in our DFT code, 3 runs (292 to 294 atoms): 16 to 26 s each on one H100.", "HSE06 elastic band in our DFT code (294 atoms): 147 s on one H100.", "HSE06 single point with a search for lower states in our DFT code, 4 runs (292 to 294 atoms): 40 to 44 s each on one H100.", "HISS single point with a search for lower states in our DFT code, 4 runs (292 to 294 atoms): 53 to 63 s each on one H100.", "HISS single point with a search for lower states in our DFT code (292 atoms): 620 s on 32 vCPUs (AMD EPYC).", "RPBE single point with a search for lower states in our DFT code, 3 runs (294 atoms): 11 to 15 s each on one H100.", "RPBE single point with a search for lower states in our DFT code, 2 runs (292 atoms): 113 to 237 s each on 16 vCPUs (AMD EPYC, Intel Xeon).", "r²SCAN+rVV10 single point with a search for lower states in our DFT code, 3 runs (294 atoms): 12 to 13 s each on one H100.", "r²SCAN+rVV10 single point with a search for lower states in our DFT code, 2 runs (292 atoms): 159 to 304 s each on 16 vCPUs (AMD EPYC).", "r²SCAN displacements of hydrogen in our DFT code, 3 runs (294 atoms): 302 to 530 s each on 16 vCPUs (AMD EPYC, Intel Xeon)."]}